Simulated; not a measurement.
{"defect": "Sn in place of Zn", "place": "0.3 Å into the amorphous Al₂O₃ from interface 2, amorphous InGaZn₄O₇ over amorphous Al₂O₃", "stack": "amorphous Al₂O₃ on amorphous InGaZn₄O₇", "series": ["Sn on the Zn site of amorphous InGaZn₄O₇ in a stack of amorphous Al₂O₃ on amorphous InGaZn₄O₇, by its depth at interface 2, amorphous InGaZn₄O₇ over amorphous Al₂O₃"], "model": "The clean cell has 273 atoms and is 11.0 × 11.0 Å in the plane. It repeats 14 Å of amorphous InGaZn₄O₇ and 11 Å of amorphous Al₂O₃, with no vacuum. The periodic stack has 14 Å of amorphous InGaZn₄O₇ and 11 Å of amorphous Al₂O₃, with two abrupt interfaces and no hydrogen. Both glasses were melted and quenched together, with walls to keep their cations from mixing, on the learned potential NEP89, and then annealed on the learned potential PET-MAD, while a restraint kept the layers from polarising along the normal. This one was chosen from 10 that r²SCAN relaxed, by their energies, gaps, built-in fields and odd coordinations. r²SCAN aged it by keeping whichever of 490 local disturbances lowered it, and relaxed its atoms and its period at a fixed area. The disorder of so small a cell leaves a built-in field of about 0.6 V/nm in the amorphous Al₂O₃, in r²SCAN. It is one model of many possible local structures.", "method": "Plane-wave PAW DFT in our DFT code, with waves that fade out about a cutoff of 510 eV and end at 561, the one k-point (¼, ¼, ¼) and 0.01 eV of Gaussian smearing. The meta-GGA r²SCAN and the screened hybrid HSE06 each relaxed all the atoms, at a fixed lattice. The learned potential PET-MAD, which knows no charge, relaxed 48 starts near this site and proposed 18 forms. Rough neutral single points, and then the relaxed states' orbitals, suggested which charges could be stable with the Fermi level between about -0.2 and 4.1 eV on HSE06's scale below. No charge past ±4 was tried, nor past ±2 in a cell that differs from the clean one only by an O atom or an added H. r²SCAN relaxed the likeliest forms, and some that were built by rule, with the charge +2, +1 or 0. In each charge that it held, it also relaxed any new form among the lowest two that another learned potential found from those forms and 32 or more distortions. That search had two rounds, whose starts and forms are counted together, repeats included. The second had more and other distortions, and handed up to twice as many forms to r²SCAN. HSE06 relaxed the lowest of them and further starts, with the charge +2, +1 or 0. Each charge's lowest state was then solved again, in every functional, with a free spin and a search for lower electronic states. A charge counts only if it stays at the defect. Its periodic images are removed by this study's own solution of Komsa and Pasquarello's model, with a Gaussian charge and a fitted dipole between layers of calculated permittivity, lined up at the far atoms. As a check, HSE06 relaxed each state again in a cell of twice the area, without that search. A layer's band edges are calculated apart, in the same functional on a k-mesh, and lined up by the potential at its inner atoms. They are the bulk material's, and lack a thin layer's confinement, though a monolayer's are those of the lone sheet. A crystal's have r²SCAN's shift from spin–orbit coupling, which nothing else has, and a glass's lie in the tails of its bands. No energy has vibrations or temperature.", "known_errors": "Against 10 measured levels of dangling bonds at Si and SiC under SiO₂, HSE06 was 0.58 eV off on average (28% of the gap). That failed our check, as it did no better between like cases than predicting no change. On Si its +1/0 levels were on average 0.31 eV too low (28%), and its 0/−1 levels 0.13 eV too high (12%). On SiC those of a C adatom over a second-layer C, which may not be the measured centre, were 2.01 eV too high (62%). Against 46 measured levels of main-group defects in bulk crystals, placed in the middle of such stacks' channels, HSE06 gave a value for 43, and was 0.13 eV off on average (7% of the gap). That missed our marks, but beat predicting no change between like cases. Against 24 measured levels of transition metals placed likewise, HSE06 was 0.18 eV off on average (13% of the gap). That passed our check. Against 9 measured levels in insulators, which are less surely assigned, HSE06 gave a value for 7, and was 0.54 eV off on average (8% of the insulator's calculated gap), mostly too low. That missed our marks, but beat predicting no change between like cases. Against 36 measured valence offsets at insulators, HSE06 was 0.73 eV off on average (36% of their size), mostly too low. That missed our marks, but beat predicting no change between like cases. HSE06's isotropic hyperfine couplings were a median of 22% from 9 measured ones. That missed our marks, but beat predicting no change between like cases. A 4×4 k-mesh moved r²SCAN's formation energies of seven defects by up to 0.03 eV (about 1%) in a stack on Si that is 12 Å wide, and a Si vacancy's by 0.18 eV (about 5%) in one of 11 Å. The search for forms had one round unless the method says two, and it can miss a lower one, above all in a glass. After one round, a harder search put some charge over 0.1 eV lower in r²SCAN in 18 of 70 random defects, by 0.55 eV on average (19% of those formation energies) and up to 1.3. After two, a third round did so in 8 of 50 others, by 0.47 eV on average (23% of those formation energies) and up to 1.0. A state with fewer than two unpaired electrons had our DFT code's light search for lower electronic states, and its standard one lowered none of 180 such states. In 139 defects, VASP's r²SCAN levels on the same structures differed by 0.02 eV on average (0.8% of the first layer's HSE06 gap).", "notes": ["The defect may have further levels in its own layer's wider gap, since a charge whose orbital lies in the bands of amorphous InGaZn₄O₇ can't be kept on it here."], "conventions": "Edges, levels and orbitals count from each functional's own valence edge of amorphous InGaZn₄O₇, where that layer comes nearest to the defect. A formation energy has the Fermi level there, and exchanges atoms with grey Sn and hcp Zn. A solid element has its r²SCAN structure, a dense k-mesh, and no spin unless it's Cr, Mn, Fe, Co or Ni. A hybrid's energy for a metal is a doubtful zero, as the program often warned there of an unstable state, and its search lowered Co and Ni by 0.1 to 0.3 eV an atom. Atoms keep their numbers in the clean stack. The near atoms' places count from the defect's centre, with z across the layers. Each is at its periodic image nearest that, so a bond may cross the cell's edge. An IAO charge is an atom's charge in our DFT code's intrinsic atomic orbitals. A distortion includes any shift of whole layers against each other, which so small a cell can exaggerate.", "the_site_in_the_clean_stack_in_HSE06": {"atoms": [{"atom": "Zn29", "bonds_angstrom": ["O 1.925", "O 1.933", "O 1.999"], "bond_angles_degrees": [96.5, 122.6, 128.2], "iao_charge": 1.52}]}, "band_edges_eV": {"HSE06": {"amorphous InGaZn₄O₇": {"valence": 0.0, "conduction": 2.47}, "amorphous Al₂O₃": {"valence": -0.09, "conduction": 5.35}}, "HISS": {"amorphous InGaZn₄O₇": {"valence": 0.0, "conduction": 3.4}, "amorphous Al₂O₃": {"valence": -0.18, "conduction": 6.33}}, "TASK": {"amorphous InGaZn₄O₇": {"valence": 0.0, "conduction": 2.25}, "amorphous Al₂O₃": {"valence": -0.28, "conduction": 5.84}}, "r²SCAN": {"amorphous InGaZn₄O₇": {"valence": 0.0, "conduction": 1.32}, "amorphous Al₂O₃": {"valence": -0.13, "conduction": 4.25}}}, "lowest held charges as the Fermi level rises through the gap of amorphous InGaZn₄O₇": {"HSE06": ["+2", "0"], "HISS": ["+2", "0"], "TASK": ["+2", "0"], "r²SCAN": ["+2", "0"]}, "charge_transition_levels": [{"charges": "+2/+1", "eV": {"HSE06": 2.1, "HISS": 2.68, "TASK": 1.25, "r²SCAN": 1.13}, "against amorphous InGaZn₄O₇": {"in the gap": ["HSE06", "HISS", "TASK", "r²SCAN"]}, "in_HSE06": {"both_charges_can_be_the_lowest": false, "mass_weighted_distortion_angstrom_root_u": 9.7, "note": "The two charges differ in their bonds, so the distortion and any relaxation energy include that rebonding, which may have a barrier.", "from the edges of amorphous InGaZn₄O₇, eV": {"over_valence": 2.1, "under_conduction": 0.38}, "from the edges of amorphous Al₂O₃, eV": {"over_valence": 2.18, "under_conduction": 3.25}, "at the fixed atoms of charge +1": {"vertical_level_eV": 0.36, "relaxation_energy_eV": 1.73}, "eV in a cell of twice the area": 2.11}}, {"charges": "+2/0", "eV": {"HSE06": 1.89, "HISS": 2.43, "TASK": 1.17, "r²SCAN": 1.01}, "against amorphous InGaZn₄O₇": {"in the gap": ["HSE06", "HISS", "TASK", "r²SCAN"]}, "in_HSE06": {"both_charges_can_be_the_lowest": true, "mass_weighted_distortion_angstrom_root_u": 11.9, "note": "The two charges differ in their bonds, so the distortion and any relaxation energy include that rebonding, which may have a barrier.", "from the edges of amorphous InGaZn₄O₇, eV": {"over_valence": 1.89, "under_conduction": 0.58}, "from the edges of amorphous Al₂O₃, eV": {"over_valence": 1.98, "under_conduction": 3.46}, "eV in a cell of twice the area": 1.92}}, {"charges": "+1/0", "eV": {"HSE06": 1.69, "HISS": 2.18, "TASK": 1.09, "r²SCAN": 0.89}, "against amorphous InGaZn₄O₇": {"in the gap": ["HSE06", "HISS", "TASK", "r²SCAN"]}, "in_HSE06": {"both_charges_can_be_the_lowest": false, "mass_weighted_distortion_angstrom_root_u": 4.0, "note": "The two charges differ in their bonds, so the distortion and any relaxation energy include that rebonding, which may have a barrier.", "from the edges of amorphous InGaZn₄O₇, eV": {"over_valence": 1.69, "under_conduction": 0.78}, "from the edges of amorphous Al₂O₃, eV": {"over_valence": 1.78, "under_conduction": 3.66}, "at the fixed atoms of charge +1": {"vertical_level_eV": 2.79, "relaxation_energy_eV": 1.1}, "at the fixed atoms of charge 0": {"vertical_level_eV": 0.56, "relaxation_energy_eV": 1.13}, "eV in a cell of twice the area": 1.72}}], "U = E(q+1) + E(q−1) − 2E(q), in eV, by q": {"+1": {"HSE06": -0.41, "HISS": -0.5, "TASK": -0.16, "r²SCAN": -0.25}}, "charge_states": [{"charge": "+2", "formation_energy_eV": {"HSE06": -3.24, "HISS": -4.12, "r²SCAN": -1.69}, "in_HSE06": {"net_spin_moment_mu_B": 0, "atoms": [{"atom": "Sn274", "bonds_angstrom": {"O241": 2.015, "O130": 2.024, "O205": 2.034, "O124": 2.074, "O264": 2.206}, "iao_charge": 1.8}, {"atom": "In20", "bonds_angstrom": {"O135": 2.177, "O226": 2.187, "O109": 2.196, "O240": 2.231, "O120": 2.289, "O113": 2.412}, "iao_charge": 1.24, "iao_charge_in_the_clean_stack": 1.25}, {"atom": "O139", "bonds_angstrom": {"Zn39": 2.092, "In21": 2.141, "In17": 2.172, "Zn47": 2.186}, "bond_angles_degrees": [81.6, 86.8, 95.1, 98.1, 129.9, 142.4], "iao_charge": -1.04, "iao_charge_in_the_clean_stack": -0.94}, {"atom": "Zn39", "bonds_angstrom": {"O117": 1.958, "O240": 1.961, "O89": 2.053, "O139": 2.092}, "bond_angles_degrees": [80.7, 85.4, 94.8, 113.0, 123.0, 160.6], "iao_charge": 1.51, "iao_charge_in_the_clean_stack": 1.52}, {"atom": "O241", "bonds_angstrom": {"Al187": 1.882, "Al173": 1.918, "Sn274": 2.015}, "bond_angles_degrees": [101.1, 111.7, 123.0], "iao_charge": -0.84, "iao_charge_in_the_clean_stack": -1.04}, {"atom": "Zn60", "bonds_angstrom": {"O93": 1.948, "O110": 1.962, "O79": 1.988, "O253": 2.139}, "bond_angles_degrees": [82.9, 84.3, 110.8, 115.6, 123.0, 124.8], "iao_charge": 1.47, "iao_charge_in_the_clean_stack": 1.47}, {"atom": "O80", "bonds_angstrom": {"Ga7": 1.858, "Zn37": 1.925, "Zn66": 1.94}, "bond_angles_degrees": [112.9, 113.7, 133.3], "iao_charge": -1.15, "iao_charge_in_the_clean_stack": -1.16}], "new_bonds_angstrom": {"In20–O113": 2.41, "Zn39–O139": 2.09, "Zn60–O253": 2.14, "O124–Sn274": 2.07, "O130–Sn274": 2.02, "O205–Sn274": 2.03, "O241–Sn274": 2.02, "O264–Sn274": 2.21}, "broken_bonds_angstrom": {"In20–O139": 2.74, "Zn39–O241": 3.43, "Zn60–O80": 2.74}, "largest_move_of_a_host_atom_angstrom": {"within 5 Å": 0.59, "beyond": 0.87}, "included_correction_for_periodic_images_eV": 0.32, "near_atoms_angstrom": {"Sn274": [0.38, 0.02, -0.03], "O124": [-0.53, 0.39, 1.79], "O241": [0.36, -1.97, -0.38], "O205": [0.37, 2.04, -0.22], "O264": [0.95, 0.4, -2.13], "O130": [2.27, -0.61, 0.33], "O82": [-2.94, 0.44, -0.01], "Zn44": [-2.41, 1.31, 1.66], "O204": [-1.79, 0.06, -2.69], "O132": [-2.05, -2.13, -1.33], "Al187": [2.19, -2.38, -0.22], "Al170": [1.72, 2.38, -1.42], "Zn66": [-0.23, -1.17, 3.05], "Al173": [-0.4, -2.74, -1.96], "O242": [3.04, 1.82, -0.41], "Al175": [3.71, 0.43, 0.33], "O127": [1.03, -2.11, -2.97], "O80": [1.7, -1.32, 3.14], "O109": [-1.99, 3.61, -0.14], "Ga7": [3.07, -0.08, 3.28], "Zn37": [2.34, -3.13, 2.95], "Zn39": [-0.84, -4.75, 1.22], "O120": [-3.23, 3.01, 2.33], "O117": [0.27, 5.02, 0.18], "O110": [-0.74, -0.87, 4.98], "O89": [0.83, -4.48, 2.39], "O240": [-2.6, -4.43, 0.41], "In17": [-3.29, -3.63, 2.38], "In21": [-2.03, 3.81, 3.92], "Zn47": [-0.57, -4.27, 3.96], "In20": [-3.67, 4.66, 0.81], "Zn60": [0.85, -1.76, 5.71], "O113": [-5.39, 3.01, 0.41], "O139": [-2.06, -5.37, 2.8], "O79": [0.9, -3.67, 5.17], "O135": [-4.54, 4.88, -1.18], "O93": [2.38, -0.84, 6.49], "O226": [-5.02, -4.89, 1.73], "O253": [0.64, -2.54, 7.69]}}, "change of HSE06's formation energy in a cell of twice the area, eV": -0.05, "higher_forms_without_the_electronic_search": {"HSE06": [{"eV_higher": 0.08, "net_spin_moment_mu_B": 0, "new_bonds_angstrom": {"In20–O113": 2.37, "Zn39–O139": 2.11, "O124–Sn274": 2.12, "O130–Sn274": 2.14, "Al150–O254": 1.93, "O204–Sn274": 2.3, "O205–Sn274": 2.04, "O241–Sn274": 2.03, "O264–Sn274": 2.21}, "broken_bonds_angstrom": {"Ga11–O108": 2.48, "Zn25–O124": 2.44, "Zn39–O241": 3.42, "Al150–O204": 3.16}}], "r²SCAN": [{"eV_higher": 0.08, "net_spin_moment_mu_B": 0, "new_bonds_angstrom": {"In20–O113": 2.38, "Zn39–O139": 2.12, "O124–Sn274": 2.14, "O130–Sn274": 2.15, "Al150–O254": 1.94, "O204–Sn274": 2.32, "O205–Sn274": 2.05, "O241–Sn274": 2.04, "O264–Sn274": 2.22}, "broken_bonds_angstrom": {"Zn25–O124": 2.36, "Zn39–O241": 3.4, "Al150–O204": 3.15}}]}}, {"charge": "+1", "formation_energy_eV": {"HSE06": -1.14, "HISS": -1.44, "r²SCAN": -0.56}, "in_HSE06": {"net_spin_moment_mu_B": 1, "atoms": [{"atom": "Sn274", "bonds_angstrom": {"O130": 2.091, "O205": 2.122, "O124": 2.209, "O241": 2.416, "O264": 2.467}, "iao_charge": 1.4}, {"atom": "Zn60", "bonds_angstrom": {"O93": 1.944, "O110": 1.96, "O79": 1.982, "O253": 2.162}, "bond_angles_degrees": [82.5, 84.6, 110.0, 112.5, 124.2, 125.2], "iao_charge": 1.47, "iao_charge_in_the_clean_stack": 1.47}, {"atom": "O80", "bonds_angstrom": {"Ga7": 1.854, "Zn37": 1.93, "Zn66": 1.942}, "bond_angles_degrees": [112.7, 115.6, 131.5], "iao_charge": -1.15, "iao_charge_in_the_clean_stack": -1.16}], "new_bonds_angstrom": {"O124–Sn274": 2.21, "O130–Sn274": 2.09, "O205–Sn274": 2.12, "O241–Sn274": 2.42, "O264–Sn274": 2.47}, "broken_bonds_angstrom": {"Zn60–O80": 2.68}, "largest_move_of_a_host_atom_angstrom": {"within 5 Å": 0.14, "beyond": 0.25}, "hirshfeld_spins": {"Sn274": 0.42, "O241": 0.13, "O124": 0.1, "O205": 0.08}, "hyperfine_couplings_MHz": [{"atom": "Sn274", "isotope": "Sn-119", "isotropic": -19459.0, "principal_values": [-19752.0, -19315.1, -19309.7]}, {"atom": "O124", "isotope": "O-17", "isotropic": -89.9, "principal_values": [-124.0, -72.9, -72.7]}, {"atom": "O241", "isotope": "O-17", "isotropic": -76.1, "principal_values": [-123.7, -52.3, -52.1]}, {"atom": "O205", "isotope": "O-17", "isotropic": -61.7, "principal_values": [-89.0, -48.3, -47.9]}], "localised_orbitals": [{"eV": 0.8, "spin": "up", "filling": 1.0, "share_on_the_near_atoms": 0.88, "largest_shares": {"Sn274": 0.37, "O241": 0.13, "O124": 0.1, "O205": 0.08}}, {"eV": 2.37, "spin": "down", "filling": 0.0, "share_on_the_near_atoms": 0.82, "largest_shares": {"Sn274": 0.35, "O241": 0.11, "O124": 0.09, "O205": 0.07}}], "included_correction_for_periodic_images_eV": 0.08, "near_atoms_angstrom": {"Sn274": [0.15, -0.01, 0.04], "O205": [0.38, 2.09, -0.14], "O124": [-0.6, 0.49, 2.05], "O130": [2.13, -0.69, 0.19], "O241": [0.29, -2.41, -0.2], "O264": [0.99, 0.53, -2.22], "O82": [-3.0, 0.43, 0.03], "Al170": [1.65, 2.28, -1.46], "O132": [-2.04, -2.09, -1.35], "O204": [-1.8, 0.09, -2.7], "Zn44": [-2.45, 1.26, 1.73], "Al187": [2.14, -2.47, -0.26], "Zn66": [-0.27, -1.14, 3.14], "Al173": [-0.43, -2.76, -1.95], "O242": [3.01, 1.73, -0.48], "O127": [0.93, -1.97, -2.89], "Al175": [3.59, 0.34, 0.31], "O80": [1.66, -1.33, 3.18], "Ga7": [3.02, -0.07, 3.32], "Zn37": [2.34, -3.11, 2.9], "O110": [-0.77, -0.88, 5.07], "Zn60": [0.86, -1.76, 5.71], "O79": [0.87, -3.66, 5.15], "O93": [2.36, -0.82, 6.51], "O253": [0.65, -2.55, 7.71]}}, "change of HSE06's formation energy in a cell of twice the area, eV": -0.03}, {"charge": "0", "formation_energy_eV": {"HSE06": 0.55, "HISS": 0.74, "r²SCAN": 0.33}, "in_HSE06": {"net_spin_moment_mu_B": 0, "atoms": [{"atom": "Sn274", "bonds_angstrom": {"O205": 2.2, "O130": 2.241, "O124": 2.467}, "bond_angles_degrees": [82.2, 98.2, 109.4], "iao_charge": 1.08}], "new_bonds_angstrom": {"O124–Sn274": 2.47, "O130–Sn274": 2.24, "O205–Sn274": 2.2}, "largest_move_of_a_host_atom_angstrom": {"within 5 Å": 0.24, "beyond": 0.08}, "localised_orbitals": [{"eV": 1.09, "spin": "both", "filling": 1.0, "share_on_the_near_atoms": 0.88, "largest_shares": {"Sn274": 0.36, "O241": 0.13, "O124": 0.11, "O205": 0.09}}], "included_correction_for_periodic_images_eV": 0.0, "near_atoms_angstrom": {"Sn274": [0.0, 0.0, 0.0], "O205": [0.43, 2.15, -0.11], "O130": [2.11, -0.74, 0.08], "O124": [-0.74, 0.61, 2.27], "O264": [1.01, 0.58, -2.3], "O241": [0.29, -2.61, -0.2], "O82": [-3.09, 0.47, 0.04], "Al170": [1.64, 2.26, -1.47], "O132": [-2.05, -2.11, -1.35], "O204": [-1.8, 0.09, -2.7], "Al187": [2.12, -2.52, -0.3], "Zn44": [-2.5, 1.27, 1.76], "Zn66": [-0.35, -1.07, 3.13], "Al173": [-0.41, -2.79, -1.91], "O242": [3.03, 1.7, -0.54], "Al175": [3.54, 0.29, 0.28], "O127": [0.91, -1.96, -2.87]}}, "change of HSE06's formation energy in a cell of twice the area, eV": 0.0}], "agreement_of_the_functionals": {"formation_energies_of_one_sign": "3 of 3"}, "run_times": ["r²SCAN relaxation in our DFT code (273 atoms): 41 s on 16 vCPUs (AMD EPYC).", "search of the defect's forms with the learned potential PET-MAD, 2 runs (273 atoms): 208 to 238 s each on 16 vCPUs (AMD EPYC).", "r²SCAN single point with a search for lower states in our DFT code (273 atoms): 156 s on 16 vCPUs (AMD EPYC).", "r²SCAN rough single points on the proposed forms in our DFT code, 3 runs (273 atoms): 42 to 347 s each on 16 vCPUs (AMD EPYC 9755, Intel Xeon, Intel Xeon 6975P-C).", "r²SCAN relaxation in our DFT code, 11 runs (273 atoms): 13 to 32 s each on one H100.", "relaxations with a learned potential, and not DFT, 6 runs (273 atoms): 6 to 15 s each on one shared H100.", "r²SCAN single point with a search for lower states in our DFT code, 3 runs (273 atoms): 14 to 19 s each on one H100.", "HSE06 relaxation in our DFT code (273 atoms): 400 s on 16 vCPUs (AMD EPYC).", "HSE06 single point with a search for lower states in our DFT code (273 atoms): 607 s on 32 vCPUs (AMD EPYC).", "HSE06 relaxation in our DFT code, 7 runs (273 to 546 atoms): 18 to 106 s each on one H100.", "HSE06 single point with a search for lower states in our DFT code, 7 runs (273 atoms): 39 to 119 s each on one H100.", "HISS single point with a search for lower states in our DFT code, 3 runs (273 atoms): 57 to 58 s each on one H100.", "HISS single point with a search for lower states in our DFT code (273 atoms): 625 s on 32 vCPUs (AMD EPYC).", "TASK single point with a search for lower states in our DFT code, 3 runs (273 atoms): 13 to 15 s each on one H100.", "TASK single point with a search for lower states in our DFT code (273 atoms): 135 s on 16 vCPUs (AMD EPYC).", "HSE06 relaxation in our DFT code (546 atoms): 30 s on one H200."]}